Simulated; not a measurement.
{"material": "amorphous Si₄₇Y₃₁Al₂₂ oxide", "family": "silicate glasses and oxynitrides", "design": {"base": "Si", "second": "Al", "second_percent": 22, "third": "Y", "third_percent": 31, "fourth": null, "fourth_percent": 0, "nitrogen": 0}, "nominal_atomic_percent": {"Al": 8.04, "O": 63.44, "Si": 17.18, "Y": 11.33}, "method": "The learned potential PET-MAD-S 1.6 cooled 6 melts of about 101 atoms (starting temperature 3600 to 4300 K) at 79 to 94 K/ps, with its pressure corrected to DFT's, to 45% of their starting temperature, and then to 300 K in a few ps. r²SCAN+rVV10 then relaxed each glass's atoms and volume at 0 K. Springs kept the hot anions from pairing. So fast a quench leaves more disorder than a real glass has, and the composition may really crystallise or unmix. VASP then calculated the cells in r²SCAN+rVV10 at one k-point, without spin. A cell counts as relaxed if no force is over 0.15 eV/Å. A learned potential proposes how the ions follow a strain or a field, and directions in which it slides are pinned. That can leave one cell's modulus a fifth too high. The moduli are Voigt's averages, an upper bound. Neighbours are counted within 1.32 times the cation's usual distance to its three nearest anions, and their means are over the cations. The mean bond length averages each kind of bond's median. The formation energy is from the elements' crystals and molecules, whose runs had their own cutoff and k-meshes, with no correction. The electrons' responses are plain r²SCAN's. The spectrum is of independent electrons on a finer mesh, with the empty bands raised by HSE06's shift. Tauc's line is fitted where α is 30,000 to 200,000 per cm, and no gap is given where it ends well below the cells' lowest transitions. The index is at 633 nm, from ε∞ in a finite field, with that spectrum's dispersion.", "check_against_measurements": {"summary": "Against measurements on dense films and bulk glasses of oxides and oxynitrides, this method's mean error, and its root-mean-square error in a change, were: density 1% low and 5% (45 cases); Young's modulus 18% low and 21% (29 cases); index 1% high and 3% (34 cases); dielectric constant κ 3% low and 37% (76 cases); Tauc gap 13% low and 23% (31 cases, and 1 with no value). Over amorphous materials of all sorts, they were 1% high and 2% for 50 bond lengths, and 1% high and 13% for 53 coordination numbers. No formation energy or thermal conductivity was compared.", "properties": {"density": {"bar": "met", "least_change_taken_as_resolved": "12%"}, "Young's modulus": {"bar": "missed, with an error in a change of 21% (23% among films), against a bar of 11% and 64% for predicting no change", "least_change_taken_as_resolved": "26%"}, "refractive index": {"bar": "missed, with an error in a change of 4.1% among films, against a bar of 3.5% and 19% for predicting no change", "least_change_taken_as_resolved": "7%"}, "dielectric constant κ": {"bar": "missed, with an error in a change of 37% (45% among films), against a bar of 15% and 90% for predicting no change", "least_change_taken_as_resolved": "45%"}, "Tauc gap": {"bar": "missed, with an error in a change of 23%, against a bar of 9% and 39% for predicting no change", "least_change_taken_as_resolved": "26%"}, "mean bond length": {"bar": "missed, with an error in a change of 2.7% among films, against a bar of 2% and 22% for predicting no change", "least_change_taken_as_resolved": "4%"}, "mean coordination number": {"bar": "missed, with an error in a change of 13% (15% among films), against a bar of 10% and 69% for predicting no change", "least_change_taken_as_resolved": "17%"}}}, "density_g_per_cm3": {"mean": 3.512, "standard_error": 0.046, "cells": 6}, "youngs_modulus_gpa": {"mean": 93.553, "standard_error": 5.258, "cells": 6}, "refractive_index": {"mean": 1.694, "standard_error": 0.006, "cells": 4}, "static_dielectric_constant": {"mean": 9.295, "standard_error": 0.401, "cells": 4}, "tauc_gap_ev": {"mean": 6.322, "standard_error": 0.071, "cells": 4}, "mean_coordination": {"mean": 4.923, "standard_error": 0.052, "cells": 6}, "mean_bond_length_angstrom": {"mean": 1.958, "standard_error": 0.004, "cells": 6}, "formation_energy_ev_per_atom": {"mean": -3.304, "standard_error": 0.008, "cells": 6}, "reuss_lower_bound_on_youngs_modulus_gpa": 82.239, "neighbours": {"Al": {"O": {"number": 4.306, "median_distance_angstrom": 1.778}}, "O": {"Al": {"number": 0.548, "median_distance_angstrom": 1.778}, "Si": {"number": 1.094, "median_distance_angstrom": 1.628}, "Y": {"number": 1.197, "median_distance_angstrom": 2.342}}, "Si": {"O": {"number": 4.048, "median_distance_angstrom": 1.628}}, "Y": {"O": {"number": 6.681, "median_distance_angstrom": 2.342}}}, "spectrum": {"note": "Near and below the gap it includes the defect states that so fast a quench leaves.", "photon_energy_ev": [5.3, 5.8, 6.3, 6.8, 7.3, 7.8, 8.3, 8.8, 9.3], "epsilon_2": [0.0, 0.006, 0.036, 0.125, 0.416, 0.914, 1.51, 2.003, 2.409]}, "notes_on_the_results": {"remarks": ["HSE06's highest filled and lowest empty levels at Γ, which may be a defect's, lie 5.57, 5.69, 6.01, 5.24 eV apart in the cells. It puts the six levels on each side of the gap 1.17 eV further apart, on average, than r²SCAN does.", "Tauc's line is fitted to the cells' mean r²SCAN spectrum of independent electrons, raised by that much, where α is 30,000 to 200,000 cm⁻¹. α first reaches 10,000 cm⁻¹ at 6.55 eV and 100,000 cm⁻¹ at 7.45 eV.", "The cells' own indices are 1.712, 1.688, 1.694, 1.684, and those cells' mean density is 3.493 g/cm³."]}, "run_times": ["melt and quench on the learned potential PET-MAD-S 1.6 (with VASP's single points, to correct its pressure), 6 runs (96 to 104 atoms): 6,535 to 7,259 s each on 4 vCPUs (AMD EPYC).", "r²SCAN+rVV10 relaxation in VASP, 6 runs (96 to 104 atoms): 209 to 624 s each on 16 vCPUs (Intel Xeon).", "r²SCAN response to a field in VASP, 4 runs (96 to 104 atoms): 952 to 1,235 s each on 16 vCPUs (AMD EPYC, Intel Xeon).", "r²SCAN+rVV10 force constants in VASP, 4 runs (96 to 104 atoms): 425 to 654 s each on 16 vCPUs (AMD EPYC, Intel Xeon).", "r²SCAN+rVV10 elastic constants in VASP, 6 runs (96 to 104 atoms): 608 to 1,483 s each on 16 vCPUs (AMD EPYC, Intel Xeon).", "HSE06 levels in VASP, 4 runs (96 to 104 atoms): 157 to 286 s each on 16 vCPUs (AMD EPYC, Intel Xeon).", "r²SCAN optical spectrum in VASP, 4 runs (96 to 104 atoms): 410 to 914 s each on 16 vCPUs (AMD EPYC, Intel Xeon)."]}